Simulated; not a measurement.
{"formula": "BaScPuO6", "space_group": "P-31c", "property": "band gap", "method": {"name": "HSE06, without phonons or spin–orbit coupling", "program": "dft", "known_error": "We have no test on such magnets, and in our tests on four magnetic dioxides of actinides HSE06 missed the measured gap by 0.3 eV on average."}, "notes": ["The least direct gap is taken within one spin.", "Spin–orbit coupling, which is left out, splits a partly filled f shell, and may change this gap markedly.", "The remaining notes are on the crystal's structure and ground state.", "A partly filled 5f shell has several states in r²SCAN, and a calculation can end in one that is up to 0.1 eV per atom above the lowest, with another gap and another ranking of the magnetic orders.", "r²SCAN puts the filled 5f levels of plutonium too high and the empty ones too low, so the real gap may be much wider than r²SCAN's, as it was by 1.5 to 2 eV in our tests of three dioxides.", "r²SCAN can choose the wrong magnetic order, or give one to a crystal that really has none."], "caution": "The crystal's structure or ground state is in some doubt; see the notes after the results.", "values": {"band_gap_eV": 3.13, "gap_type": "indirect, but nearly direct", "valence_top_at": "Γ", "conduction_bottom_at": "M", "least_direct_gap_eV": 3.16, "least_direct_gap_at": "Γ", "band_gap_with_spin_orbit_eV": null}, "structure": {"cell": {"a": 5.537, "c": 11.258}, "sites": [["Ba", "2b", 0, 0, 0], ["Sc", "2c", "1/3", "2/3", 0.25], ["Pu", "2d", "2/3", "1/3", 0.25], ["O", "12i", 0.0152, 0.3845, 0.6526]], "relaxed_in": "r²SCAN", "starting_structure": "a calculated one from the Alexandria database"}, "ground_state": {"method": "r²SCAN", "program": "dft", "energy_above_hull_meV_per_atom": 58, "band_gap_eV": 1.96, "band_gap_with_spin_orbit_eV": 1.57, "magnetic_order": "ferromagnetic", "kind_of_order_is_decided_in_this_method": false}, "notes_on_the_results": {"notes": ["Both edges belong to the majority spin.", "HSE06 with spin–orbit coupling isn't set up here for magnets. The change that the coupling makes in r²SCAN would leave a gap of 2.74 eV, but what it does to this partly filled shell there needn't hold in HSE06.", "The remaining notes are on the crystal's structure and ground state.", "The ground state's moments on plutonium are the spins alone, without the orbital moments that spin–orbit coupling brings. The real moments on plutonium, and their order, may be quite different, or they may vanish.", "The magnetic order is undecided, since the lowest states are too close to rank with confidence.", "The gap depends on the order: in r²SCAN and on the same k-points, another state, with opposed spins and no net moment, has a gap that is 0.08 eV wider."]}, "run_times": {"this_property": ["HSE06 single point with band energies, 2 runs (18 atoms, 32 k-points, bands at 1 k-point, spin-polarised): 2.0 to 2.2 min each on 16 vCPUs (Intel Xeon).", "PBEsol+U single point, 2 runs (18 atoms, 12 k-points, spin-polarised): 6 s each on 4 vCPUs (AMD EPYC).", "PBEsol+U search for the lowest filling of the orbitals (18 atoms, 12 k-points, spin-polarised, light settings): 65 s on 4 vCPUs (AMD EPYC).", "Together these used 73 vCPU-minutes."]}}